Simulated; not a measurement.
{"series": "A molecule breaks one of its bonds on a bare surface (the surface: bare tetragonal SrTiO₃(001), TiO₂-ended)", "what_changes": "the etchant", "about": "These values are gathered from the members' own records, and the series may have further members that aren't given here. A pair of members is compared in the methods that have both. The methods disagree on it if two put it in opposite orders, each by more than any stated margin, and it's otherwise too close to tell if one is within that margin. Signs are counted likewise. A percentage is null where the mean size is within the margin. Agreement between methods doesn't show that they're right.", "quantities": [{"quantity": "the barrier from the lowest earlier minimum on the surface to the saddle, in eV"}, {"quantity": "the largest rise on the whole way from the reactants to the products, any desorption included, in eV"}, {"quantity": "the saddle's energy from the gas, in eV"}, {"quantity": "the adsorption energy, in eV", "methods_and_checks": ["Plane-wave PAW DFT on slabs in the DFT code, with no zero-point terms. A learned potential proposed the structures, r²SCAN+rVV10 converged them, and any other method is a single point on those. This sort of step hasn't been checked against measurements. Where 17 saddles from the same search were set against experiments, mostly for small molecules on silicon and metals, r²SCAN+rVV10's energy from the gas was off by 0.38 eV on average (70% of their mean size), and too low in 16. RPBE has no dispersion term, so can put a state that dispersion binds, as it does a large adsorbed molecule, far too high. The methods' agreement is therefore also counted without it."], "members": [{"member": "Br₂", "note": "Its own record lists a doubt.", "r²SCAN+rVV10": -0.79, "HSE06-D3(BJ)": -0.83, "rev-vdW-DF2": -0.71, "RPBE": -0.19, "ωB97M-V": -0.47}, {"member": "CCl₄", "note": "Its own record lists a doubt. ", "r²SCAN+rVV10": -0.7, "HSE06-D3(BJ)": -0.82, "rev-vdW-DF2": -0.55, "RPBE": 0.33}, {"member": "CF₃I", "note": "Its own record lists a doubt.", "r²SCAN+rVV10": -0.59, "HSE06-D3(BJ)": -0.65, "rev-vdW-DF2": -0.43, "RPBE": 0.24, "ωB97M-V": -0.58}, {"member": "CF₄", "note": "Its own record lists a doubt.", "r²SCAN+rVV10": -0.35, "HSE06-D3(BJ)": -0.26, "rev-vdW-DF2": -0.22, "RPBE": 0.19, "ωB97M-V": -0.34}, {"member": "CHF₃", "note": "Its own record lists a doubt.", "r²SCAN+rVV10": -0.64, "HSE06-D3(BJ)": -0.56, "rev-vdW-DF2": -0.46, "RPBE": 0.1, "ωB97M-V": -0.65}, {"member": "CH₂F₂", "note": "Its own record lists a doubt.", "r²SCAN+rVV10": -0.69, "HSE06-D3(BJ)": -0.56, "rev-vdW-DF2": -0.51, "RPBE": 0.11, "ωB97M-V": -0.68}, {"member": "CH₃Cl", "note": "Its own record lists a doubt.", "r²SCAN+rVV10": -0.66, "HSE06-D3(BJ)": -0.71, "rev-vdW-DF2": -0.55, "RPBE": -0.01, "ωB97M-V": -0.67}, {"member": "CH₃F", "note": "Its own record lists a doubt.", "r²SCAN+rVV10": -0.7, "HSE06-D3(BJ)": -0.64, "rev-vdW-DF2": -0.55, "RPBE": -0.07, "ωB97M-V": -0.71}, {"member": "ClF₃", "note": "Its lowest adsorbed state is an adduct, at -2.37 eV in r²SCAN+rVV10."}, {"member": "Cl₂", "note": "Its own record lists a doubt.", "r²SCAN+rVV10": -0.66, "HSE06-D3(BJ)": -0.6, "rev-vdW-DF2": -0.6, "RPBE": -0.12, "ωB97M-V": -0.31}, {"member": "NF₃", "note": "Its own record lists a doubt. ", "r²SCAN+rVV10": -0.47, "HSE06-D3(BJ)": -0.41, "rev-vdW-DF2": -0.34, "RPBE": 0.09}, {"member": "PF₃", "note": "Its own record lists a doubt.", "r²SCAN+rVV10": -0.74, "HSE06-D3(BJ)": -0.84, "rev-vdW-DF2": -0.53, "RPBE": 0.02, "ωB97M-V": -0.68}, {"member": "SF₆", "note": "Its own record lists a doubt. One of its states has partly filled levels, and so no true spin state.", "r²SCAN+rVV10": -0.36, "HSE06-D3(BJ)": -0.35, "rev-vdW-DF2": -0.23, "RPBE": 0.22}], "agreement": {"margin": 0.03, "all methods but RPBE": {"on_each_member's_sign": {"agree": 12, "disagree": 0}, "on_each_pair's_order": {"agree": 34, "disagree": 16, "too_close_to_tell": 16}}, "all methods": {"on_each_member's_sign": {"agree": 3, "disagree": 7, "too_close_to_tell": 2}, "on_each_pair's_order": {"agree": 24, "disagree": 27, "too_close_to_tell": 15}}, "HSE06-D3(BJ) against r²SCAN+rVV10": {"on_each_member's_sign": {"agree": 12, "disagree": 0}, "on_each_pair's_order": {"agree": 48, "disagree": 4, "too_close_to_tell": 14}, "mean_difference": 0.01, "mean_absolute_difference_as_percent_of_the_mean_size": 11.7, "mean_absolute_difference_in_changes_between_members_as_percent_of_their_mean_size": 60.0}, "rev-vdW-DF2 against r²SCAN+rVV10": {"on_each_member's_sign": {"agree": 12, "disagree": 0}, "on_each_pair's_order": {"agree": 47, "disagree": 3, "too_close_to_tell": 16}, "mean_difference": 0.139, "mean_absolute_difference_as_percent_of_the_mean_size": 22.7, "mean_absolute_difference_in_changes_between_members_as_percent_of_their_mean_size": 30.9}, "ωB97M-V against r²SCAN+rVV10": {"on_each_member's_sign": {"agree": 9, "disagree": 0}, "on_each_pair's_order": {"agree": 17, "disagree": 7, "too_close_to_tell": 12}, "mean_difference": 0.0811, "mean_absolute_difference_as_percent_of_the_mean_size": 13.6, "mean_absolute_difference_in_changes_between_members_as_percent_of_their_mean_size": 108.9}, "RPBE against r²SCAN+rVV10": {"on_each_member's_sign": {"agree": 3, "disagree": 7, "too_close_to_tell": 2}, "on_each_pair's_order": {"agree": 40, "disagree": 12, "too_close_to_tell": 14}, "mean_difference": 0.688, "mean_absolute_difference_as_percent_of_the_mean_size": 112.4, "mean_absolute_difference_in_changes_between_members_as_percent_of_their_mean_size": 104.3}}}, {"quantity": "the reaction energy, in eV", "methods_and_checks": ["Plane-wave PAW DFT on slabs in the DFT code, with no zero-point terms. A learned potential proposed the structures, r²SCAN+rVV10 converged them, and any other method is a single point on those. This sort of step hasn't been checked against measurements. Where 17 saddles from the same search were set against experiments, mostly for small molecules on silicon and metals, r²SCAN+rVV10's energy from the gas was off by 0.38 eV on average (70% of their mean size), and too low in 16. RPBE has no dispersion term, so can put a state that dispersion binds, as it does a large adsorbed molecule, far too high. The methods' agreement is therefore also counted without it. A member's note names its product. In a plain one just one of the gas's bonds has parted, no halogen has taken the site of one of the surface's anions, and no two of those have bonded. A product that has reacted further can lie far lower, and so doesn't compare with plain ones."], "members": [{"member": "Br₂", "note": "Its own record lists a doubt. Its path ends as Br (on 1 O) + Br (on 1 Ti).", "r²SCAN+rVV10": -0.85, "HSE06-D3(BJ)": -1.0, "rev-vdW-DF2": -0.61, "RPBE": 0.11, "ωB97M-V": -0.84}, {"member": "CCl₄", "note": "Its own record lists a doubt. Its path ends as CCl₃ (on 2 Ti) + Cl (on 1 Ti), where the CCl₃ is held only through its Cl, with no bond from its C to the surface. It's to the lowest product found, which is at another bond or site than the path. The path's own is +0.24 eV in r²SCAN+rVV10. The lowest product also has Sr65–O89 parted, which its energy includes. The lowest product found with no other bond of the gas parted is CCl₃ (on 1 O and 2 Ti) + Cl (on 1 Ti).", "r²SCAN+rVV10": -2.87, "HSE06-D3(BJ)": -3.06, "rev-vdW-DF2": -2.52, "RPBE": -1.46}, {"member": "CF₃I", "note": "Its own record lists a doubt. Its path ends as CF₃ (on 1 O and 1 Ti) + I (on 1 Ti).", "r²SCAN+rVV10": -2.63, "HSE06-D3(BJ)": -2.81, "rev-vdW-DF2": -2.23, "RPBE": -1.45, "ωB97M-V": -2.67}, {"member": "CF₄", "note": "Its own record lists a doubt. Its path ends as CF₂ (on 1 O) + 2 F (each on 1 Ti). It's to the lowest product found, which is at another bond or site than the path. The path's own is -2.18 eV in r²SCAN+rVV10. The lowest product found with no other bond of the gas parted is CF₃ (on 1 O and 1 Ti) + F (on 1 Ti).", "r²SCAN+rVV10": -2.37, "HSE06-D3(BJ)": -2.3, "rev-vdW-DF2": -2.14, "RPBE": -1.54, "ωB97M-V": -2.44}, {"member": "CHF₃", "note": "Its own record lists a doubt. Its path ends as CHF₂ (on 1 O and 1 Ti) + F (on 1 Ti). It's to the lowest product found, which is at another bond or site than the path. The path's own is -2.37 eV in r²SCAN+rVV10. The lowest product found with no other bond of the gas parted is another form of CHF₂ (on 1 O and 1 Ti) + F (on 1 Ti).", "r²SCAN+rVV10": -2.45, "HSE06-D3(BJ)": -2.37, "rev-vdW-DF2": -2.15, "RPBE": -1.39, "ωB97M-V": -2.56}, {"member": "CH₂F₂", "note": "Its own record lists a doubt. Its path ends as CH₂F (on 1 O and 1 Ti) + F (on 1 Ti). It's to the lowest product found, which is at another bond or site than the path. The path's own is -2.29 eV in r²SCAN+rVV10. r²SCAN+rVV10 chose that product, and in RPBE the record's other one is lower. The lowest product found with no other bond of the gas parted is another form of CH₂F (on 1 O and 1 Ti) + F (on 1 Ti).", "r²SCAN+rVV10": -2.31, "HSE06-D3(BJ)": -2.25, "rev-vdW-DF2": -2.02, "RPBE": -1.28, "ωB97M-V": -2.38}, {"member": "CH₃Cl", "note": "Its own record lists a doubt. Its path ends as CH₃ (on 1 O) + Cl (on 1 Ti).", "r²SCAN+rVV10": -1.48, "HSE06-D3(BJ)": -1.59, "rev-vdW-DF2": -1.28, "RPBE": -0.62, "ωB97M-V": -1.53}, {"member": "CH₃F", "note": "Its own record lists a doubt. Its path ends as CH₃ (on 1 O) + F (on 1 Ti). It's to the lowest product found, which is at another bond or site than the path. The path's own is -1.82 eV in r²SCAN+rVV10. The lowest product found with no other bond of the gas parted is another form of CH₃ (on 1 O) + F (on 1 Ti).", "r²SCAN+rVV10": -1.88, "HSE06-D3(BJ)": -1.89, "rev-vdW-DF2": -1.69, "RPBE": -1.14, "ωB97M-V": -1.93}, {"member": "COF₂", "note": "Its own record lists a doubt. Its path ends as COF (on 1 O and 1 Ti) + F (on 1 Ti). It's to the lowest product found, which is at another bond or site than the path. The path's own is -2.99 eV in r²SCAN+rVV10. The lowest product found with no other bond of the gas parted is another form of COF (on 1 O and 1 Ti) + F (on 1 Ti).", "r²SCAN+rVV10": -3.18, "HSE06-D3(BJ)": -3.19, "rev-vdW-DF2": -2.9, "RPBE": -2.35, "ωB97M-V": -3.25}, {"member": "ClF₃", "note": "Its own record lists a doubt. Its path ends as Cl (on 2 O) + 3 F (each on 1 Ti). That has reacted further, for -5.54 eV in r²SCAN+rVV10, and the value is to the lowest product found that hasn't. The lowest product found with no other bond of the gas parted is ClF₂ (on 1 O and 2 Ti) + F (on 1 Ti).", "r²SCAN+rVV10": -3.9, "HSE06-D3(BJ)": -3.86, "rev-vdW-DF2": -3.49, "RPBE": -2.66}, {"member": "Cl₂", "note": "Its own record lists a doubt. Its path ends as Cl (on 1 O and 1 Ti) + Cl (on 1 Ti).", "r²SCAN+rVV10": -1.19, "HSE06-D3(BJ)": -1.27, "rev-vdW-DF2": -0.95, "RPBE": -0.33, "ωB97M-V": -1.18}, {"member": "F₂", "note": "Its own record lists a doubt. Its path ends as F (on 1 O and 1 Ti) + F (on 1 Ti). It's to the lowest product found, which is at another bond or site than the path. The path's own is -3.38 eV in r²SCAN+rVV10. The lowest product found is 2 F (each on 1 Ti). The product's fragments have taken electrons from the slab's valence band, which all but closes its gap. Semilocal DFT tends to spread such holes out, and so probably puts this product too low. ", "r²SCAN+rVV10": -4.89, "HSE06-D3(BJ)": -3.34, "rev-vdW-DF2": -5.05, "RPBE": -4.78}, {"member": "NF₃", "note": "Its own record lists a doubt. Its path ends as F (on 1 Ti) + NF₂ (on 1 Ti), where the NF₂ is held only through its F, with no bond from its N to the surface. It's to the lowest product found, which is at another bond or site than the path. The path's own is -1.22 eV in r²SCAN+rVV10. The lowest product found with no other bond of the gas parted is F (on 1 Ti) + NF₂ (on 1 O and 1 Ti).", "r²SCAN+rVV10": -2.81, "HSE06-D3(BJ)": -2.74, "rev-vdW-DF2": -2.55, "RPBE": -1.84}, {"member": "PF₃", "note": "Its own record lists a doubt. Its path ends as F (on 1 Ti) + PF₂ (on 1 O and 1 Ti).", "r²SCAN+rVV10": -2.17, "HSE06-D3(BJ)": -2.25, "rev-vdW-DF2": -1.87, "RPBE": -1.06, "ωB97M-V": -2.25}, {"member": "SF₄", "note": "Its own record lists a doubt. Its path ends as F (on 1 Ti) + SF₃ (on 1 O and 1 Ti). It's to the lowest product found, which is at another bond or site than the path. The path's own is -1.95 eV in r²SCAN+rVV10. The lowest product found with no other bond of the gas parted is F (on 1 Ti) + SF₃ (on 1 O and 2 Ti).", "r²SCAN+rVV10": -3.72, "HSE06-D3(BJ)": -3.72, "rev-vdW-DF2": -3.36, "RPBE": -2.5, "ωB97M-V": -3.76}, {"member": "SF₆", "note": "Its own record lists a doubt. One of its states has partly filled levels, and so no true spin state. Its path ends as 2 F (each on 1 Ti) + SF₄ (on 1 Ti), where S105–F107 is stretched by over a fifth, where the SF₄ is held only through its F, with no bond from its S to the surface. It's to the lowest product found, which is at another bond or site than the path. The path's own is -1.34 eV in r²SCAN+rVV10. The lowest product found with no other bond of the gas parted is F (on 1 Ti) + SF₅ (on 1 O and 2 Ti).", "r²SCAN+rVV10": -2.64, "HSE06-D3(BJ)": -2.66, "rev-vdW-DF2": -2.37, "RPBE": -1.48}, {"member": "SOCl₂", "note": "Its own record lists a doubt. Its path ends as 2 Cl (each on 1 Ti) + SO (on 2 O and 1 Ti). That has reacted further, for -3.76 eV in r²SCAN+rVV10, and the value is to the lowest product found that hasn't. The lowest product also has Sr66–O98, Sr72–O98 and Ti82–O98 parted, which its energy includes. The lowest product found with no other bond of the gas parted is Cl (on 1 Ti) + SOCl (on 1 O and 1 Ti).", "r²SCAN+rVV10": -2.8, "HSE06-D3(BJ)": -3.14, "rev-vdW-DF2": -2.42, "RPBE": -1.64, "ωB97M-V": -3.04}], "agreement": {"margin": 0.03, "all methods but RPBE": {"on_each_member's_sign": {"agree": 17, "disagree": 0}, "on_each_pair's_order": {"agree": 127, "disagree": 6, "too_close_to_tell": 3}}, "all methods": {"on_each_member's_sign": {"agree": 16, "disagree": 1}, "on_each_pair's_order": {"agree": 121, "disagree": 12, "too_close_to_tell": 3}}, "HSE06-D3(BJ) against r²SCAN+rVV10": {"on_each_member's_sign": {"agree": 17, "disagree": 0}, "on_each_pair's_order": {"agree": 129, "disagree": 4, "too_close_to_tell": 3}, "mean_difference": 0.0412, "mean_absolute_difference_as_percent_of_the_mean_size": 6.9, "mean_absolute_difference_in_changes_between_members_as_percent_of_their_mean_size": 27.2}, "rev-vdW-DF2 against r²SCAN+rVV10": {"on_each_member's_sign": {"agree": 17, "disagree": 0}, "on_each_pair's_order": {"agree": 132, "disagree": 0, "too_close_to_tell": 4}, "mean_difference": 0.267, "mean_absolute_difference_as_percent_of_the_mean_size": 11.0, "mean_absolute_difference_in_changes_between_members_as_percent_of_their_mean_size": 11.1}, "ωB97M-V against r²SCAN+rVV10": {"on_each_member's_sign": {"agree": 12, "disagree": 0}, "on_each_pair's_order": {"agree": 66, "disagree": 0}, "mean_difference": -0.0667, "mean_absolute_difference_as_percent_of_the_mean_size": 3.1, "mean_absolute_difference_in_changes_between_members_as_percent_of_their_mean_size": 6.8}, "RPBE against r²SCAN+rVV10": {"on_each_member's_sign": {"agree": 16, "disagree": 1}, "on_each_pair's_order": {"agree": 125, "disagree": 7, "too_close_to_tell": 4}, "mean_difference": 0.984, "mean_absolute_difference_as_percent_of_the_mean_size": 37.9, "mean_absolute_difference_in_changes_between_members_as_percent_of_their_mean_size": 26.7}}}]}